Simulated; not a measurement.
{"formula": "Hg4TeS3", "space_group": "Pmn2_1", "property": "electronic permittivity and Born charges", "method": {"name": "HSE06 perturbation theory, with the ions held, on the structure from r²SCAN+rVV10", "program": "dft", "known_error": "In our tests of HSE06 on 19 crystals without moments, the electronic permittivity was typically 2% from the measured one, and at worst 35% too low."}, "notes": ["HSE06, or a U, can also open a gap in a crystal that is really a metal, and an insulator's response then doesn't apply to it.", "The structure's stability wasn't tested in HSE06.", "The remaining notes are on the crystal's structure and ground state.", "The ground state's two gaps alone don't show whether spin–orbit coupling has inverted the bands."], "caution": "Some of these results are doubtful; see the notes after them.", "structure": {"cell": {"a": 8.534, "b": 7.395, "c": 7.014}, "sites": [["Hg", "2a", 0, 0.1493, 0], ["Hg", "2a", 0, 0.8071, 0.4663], ["Hg", "4b", 0.2368, 0.656, 0.9555], ["Te", "2a", 0, 0.1641, 0.5985], ["S", "2a", 0, 0.8191, 0.0993], ["S", "4b", 0.2459, 0.3345, 0.0929]], "relaxed_in": "r²SCAN+rVV10", "starting_structure": "a calculated one from the Alexandria database"}, "values": {"electronic_permittivity": null, "refractive_index": null, "principal_refractive_indices": null, "birefringence": null, "reflectance_below_the_gap": null, "electronic_polarisability_Å3_per_formula_unit": null, "electronic_permittivity_tensor": null, "born_charges_e": null}, "ground_state": {"method": "r²SCAN+rVV10", "program": "dft", "energy_above_hull_meV_per_atom": 46, "magnetic_order": "none"}, "notes_on_the_results": {"notes": ["The numbers that follow are only as calculated, and are too unsure to count as results. The response to a field didn't converge with the k-points of our usual mesh, and no finer one was run. In HSE06 the least direct gap is under our limit of 0.3 eV, below which the response to a field may not be converged.", "Electronic permittivity ε∞, with the ions held: 10.67 along a, 9.62 along b and 9.05 along c, with a mean of 9.78. Well below the gap and above the vibrations, the mean gives a refractive index of 3.127, and the birefringence is 0.258.", "Born charges in e, as means over directions: Hg1 +3.03, Hg2 +2.99, Hg3 +3.05, Te −2.36, S1 −3.23, S2 −3.27.", "The crystal has no gap in r²SCAN+rVV10, and a separate run found one of 0.28 eV in HSE06. Band gap in HSE06, with spin–orbit coupling: 0.20 eV, against 0.28 eV without it.", "Where the gap without exact exchange is narrow or closed, as it is here, HSE06's electronic permittivity can be far off.", "The remaining notes are on the crystal's structure and ground state.", "The ground state's bands, in r²SCAN+rVV10, touch or overlap only slightly, and that functional can close a real gap."]}, "run_times": {"this_property": ["HSE06 single point (16 atoms, 3×3×3 k-mesh): 67 s on 16 vCPUs (AMD EPYC).", "HSE06 DFPT permittivity and Born charges with their ground state (16 atoms, 3×3×3 k-mesh): 25 min on 32 vCPUs (AMD EPYC).", "Together these used 14 vCPU-hours."]}}